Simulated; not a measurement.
{"formula": "BN", "space_group": "P6_3/mmc", "property": "point defect", "of": {"defect": "P on N's site"}, "method": {"name": "r²SCAN+rVV10 supercell at one k-point, searched from several starting structures in PBEsol, corrected for its size, and set against HSE06's band edges, with the energies of the states that are stable or nearly so from a larger supercell of 200 atoms", "program": "VASP 6.6.1, with our DFT code for the band edges and the permittivity, and pydefect 0.10.1 for the correction", "known_error": "This sort of defect wasn't checked systematically, but donors' levels deeper than 0.1 eV were 0.4 eV from measured ones on average, and anion vacancies' 0.6 eV, and localised holes were up to 0.8 eV too deep; formation energies were 0.5 eV off for Schottky and Frenkel pairs, nearly all in halides, and a like calculation of neutral oxygen vacancies was 0.8 eV off; those tests had no larger supercell."}, "notes": ["Charges from +2 to −2 were calculated, in a supercell of 96 atoms whose images lie 9.9 Å apart. There, at one mean-value k-point, away from Γ, VASP relaxed 13 defect structures with PBEsol, and then, with r²SCAN+rVV10, the best at each charge that the defect held. A relaxation stops, often at its first step in the second functional, once it is predicted to gain under 4 meV more in the first or 8 meV in the second, and that gain is counted. One that runs out of steps may have up to 50 meV left. The size correction (after Kumagai and Oba) uses a static permittivity of 3.2 to 6.3 by axis.", "N₂ is taken as no richer than at 1000 K and 1 bar, and all else is at 0 K.", "The remaining notes are on the crystal's structure and ground state.", "The gap in r²SCAN+rVV10 is typically 20 to 30% too narrow, by our tests."], "caution": "Some of these results are doubtful; see the notes after them.", "structure": {"cell": {"a": 2.501, "c": 6.526}, "sites": [["B", "2c", "1/3", "2/3", 0.25], ["N", "2d", "1/3", "2/3", 0.75]], "relaxed_in": "r²SCAN+rVV10", "starting_structure": "a measured one from the Crystallography Open Database"}, "values": {"host_band_gap_eV": 5.52, "stable_charges": [1, 0, -1, -2], "transition_levels": [{"charges": "+1/0", "above_valence_band_eV": 0.71, "below_conduction_band_eV": 4.8, "kind": "hole localised at the defect"}, {"charges": "0/-1", "above_valence_band_eV": 4.86, "below_conduction_band_eV": 0.66}, {"charges": "-1/-2", "above_valence_band_eV": 5.47, "below_conduction_band_eV": 0.05}], "formation_energy_with_fermi_level_at_valence_band_top_eV": {"+1": 2.91, "0": 3.63, "-1": 8.48, "-2": 13.96}, "formation_energy_with_fermi_level_in_mid_gap_eV": 3.63, "growth_for_these_energies": {"favours_the_defect": "most", "chemical_potentials_from_elements_at_0_K_eV": {"P": 0.0, "N": -1.83}, "in_equilibrium_with": ["solid BP from the Materials Project"]}, "unpaired_electrons": {"+1": 1, "0": 0, "-1": 1, "-2": 0}}, "ground_state": {"method": "r²SCAN+rVV10", "program": "our DFT code", "energy_above_hull_meV_per_atom": 0, "magnetic_order": "none"}, "notes_on_the_results": {"notes": ["Aligned by the mean electrostatic potential, HSE06's valence-band top lies 0.54 eV below r²SCAN+rVV10's, and its conduction-band bottom 0.23 eV above r²SCAN+rVV10's, whose gap is 4.76 eV with the supercell's settings. Unless it is said below, a deep level stays put while those edges move, so its depth changes by that edge's shift.", "With r²SCAN+rVV10, VASP also relaxed the states that are stable or nearly so in a larger supercell, of 200 atoms whose images lie 12.5 Å apart, and corrected them likewise. That changed their energies by −0.06 eV at +1, −0.05 eV at +1 with the hole trapped, −0.08 eV at 0, −0.09 eV at −1 and −0.15 eV at −2. The results include those changes, while the structures, the relaxation that follows a capture and any other state's energy are the first cell's. Counting from the valence-band top, the first cell alone gave (+1/0) at 0.74 eV; (0/−1) at 4.88 eV.", "At the level (+1/0) the hole is localised on a single P (one with 3 B neighbours). Its energy is taken from the orbital that it empties, in the distorted cell with that orbital filled, since r²SCAN would spread it out, and moves with the valence-band top from r²SCAN to HSE06.", "At a charge of 0, it has 3 B at 1.81 Å, where N had 3 B at 1.44 Å, and lies 0.9 Å off the site. At a charge of −1, with one unpaired electron and 56% of the atoms' spin on four B, it has 4 B at 1.83 to 2.15 Å, where N had 3 B at 1.44 Å, and lies 1.1 Å off the site. At a charge of −2, it has 4 B at 1.85 to 2.00 Å, where N had 3 B at 1.44 Å, and lies 1.2 Å off the site. At a charge of +1 the defect has the localised hole. 40% of its orbital is on one P, with 21% in all on three N nearby. The P's 3 bonds to B, of 1.81 Å, lengthen by 0.02 Å.", "At a charge of +2 it or the atoms near it can rearrange, but the best such structure that was found misses being stable by 0.62 eV where it comes nearest: it has 3 B at 1.83 Å, where N had 3 B at 1.44 Å, and lies 1.1 Å off the site.", "The following capture's numbers are only for information, and aren't settled, since the carrier is loosely trapped, and in GaN such a one's emission came out 0.8 eV too low. At a charge of +1 the defect can capture an electron from the conduction-band bottom, which frees 4.80 eV. The atoms then move, by 2.0 amu^½ Å in mass-weighted distance, and give 0.49 eV to phonons, so the emission peaks at 4.31 eV. Of that relaxation, 0.13 eV is the correction for the cell's size, mostly for the ions' polarisation beyond it. The motion and its forces are only those within the cell. By the forces that set off that motion, the phonons' mean energy is 105 meV, and so the Huang–Rhys factor is 4.6. That makes the band 0.53 eV wide at half its height in the cold, and 0.54 eV at 300 K. The two states' parabolas cross 9.5 eV up, which is the classical barrier to capture without light. Any error in HSE06's gap passes into these energies.", "At a charge of −2 at least one starting structure didn't settle, or rearranged the whole cell, and is left out. That near the conduction-band bottom, and at so high a charge, (−1/−2) may not lie in the gap at all, given the error of the correction for the cell's size.", "These numbers aren't settled, and are only for information. With the Fermi level at the valence-band top, the formation energy came out at 3.54 eV at a charge of +2.", "The level (−1/−2) lies inside r²SCAN's own conduction band, and would leave the gap if it moved with that edge to HSE06's. In GaN, two holes that spread as far over their neighbours as this one still came out about 0.2 eV too deep in the larger supercell. An electron that might trap itself beside it wasn't sought. Only the nearest neighbours are listed, so longer bonds may be left out. HSE06 often makes so wide a gap too narrow, by a few tenths of an eV or, in the widest, by over 2 eV, so levels may lie further from one edge or both than is given, and one just inside the true gap may be missed. The edges' error also passes into the formation energies of charged states, and of those with a shallow or localised carrier."]}, "run_times": {"this_property": ["Our DFT code, r²SCAN single point, 2 runs (4 atoms): 3 s (324 k-points) and 7 s (1,350 k-points) on 4 vCPUs.", "Our DFT code, r²SCAN single point with band energies, 4 runs (4 atoms): from 2 s (720 k-points, bands at 4 k-points) to 4 s (324 k-points, bands at 140 k-points) on 4 vCPUs, summing to 12 s.", "Our DFT code, HSE06 single point with band energies (4 atoms, 192 k-points, bands at 6 k-points): 12 s on 16 vCPUs (AMD EPYC).", "Our DFT code, r²SCAN DFPT Γ-point phonons, permittivity and Born charges with their ground state (4 atoms, 324 k-points, 324-point k-mesh for the density and further k-points of its own for the field's response): 8 s on 4 vCPUs (Intel Xeon 6975P-C).", "pydefect, finite-size charge corrections, 23 runs: 2 to 12 s each on 4 vCPUs, summing to 61 s.", "Its runs, timed or not, include those on the perfect crystal, and any on an element, but not those behind its hull of competing phases."]}}